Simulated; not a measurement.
{"formula": "HgCdTe2", "space_group": "Cm", "property": "Seebeck coefficient against doping and temperature", "of": {"carriers": "electrons"}, "method": {"name": "Boltzmann equation at a constant relaxation time, on HSE06's bands with spin–orbit coupling, as our own script fitted them to its levels and r²SCAN's", "program": "The DFT code and BoltzTraP2 26.3.1", "known_error": "In our tests on five undoped semimetals at 300 K, it had the wrong sign in two, and missed the measured coefficients by 8 to 79 μV/K, while it gave another, Fe₂VAl, a false gap of about 1 eV. In later tests with the DFT code on ScAs and WSi₂, whose bands overlap by over 1 eV, it had the right signs, and missed their small coefficients by up to 7 μV/K. In our tests on 16 doped crystals with gaps under 1 eV in r²SCAN, it missed 66 measured coefficients by 20 μV/K in the median, and nine in ten by under 70."}, "notes": ["BoltzTraP2 interpolated the bands from 147 k-points that symmetry leaves distinct, and misses further points near the edges by about 2 meV.", "Each mass is that of one parabolic band with as many electrons and the same conductivity or Seebeck coefficient. Those are of the electrons alone, and count the undoped crystal's own among them.", "The values without an axis are for grains of all orientations side by side. In so low a symmetry the axes are the conductivity's principal ones, which are found anew at each doping and temperature.", "While one sign of carrier conducts, the coefficient depends on how the relaxation time changes with energy, and not on its length. The second set of values has scattering in proportion to the density of states, which in doped crystals missed measurements by more, nearly always falling short, and sometimes had the wrong sign.", "The highest power factor is sought among the dopings of 10¹⁷ to 10²¹ per cm³ that give the coefficient the carriers' own sign, and leave the Fermi level within 0.5 eV of the gap.", "Doping only moves the Fermi level in the static crystal's bands, which is crude at 10²¹ per cm³. Phonon drag and polarons are left out, and whether the crystal can be so doped or so heated isn't calculated.", "The remaining notes are on the crystal's structure and ground state.", "The ground state's two gaps alone don't show whether spin–orbit coupling has inverted the bands.", "With spin–orbit coupling a gap in r²SCAN+rVV10 is usually too narrow, unless the bands are inverted, so it needn't be nearer the real one than the gap without."], "caution": "Some of these results are doubtful; see the notes after them.", "structure": {"cell": {"a": 17.09, "b": 4.605, "c": 7.965, "beta": 117.7}, "sites": [["Hg", "2a", 0, 0, 0], ["Hg", "2a", 0.25, 0, 0.5845], ["Cd", "2a", 0.4999, 0, 0.4989], ["Cd", "2a", 0.7499, 0, 0.0842], ["Te", "2a", 0.1871, 0, 0.1875], ["Te", "2a", 0.437, 0, 0.77], ["Te", "2a", 0.6866, 0, 0.688], ["Te", "2a", 0.9367, 0, 0.271]], "relaxed_in": "r²SCAN+rVV10", "starting_structure": "a calculated one from the Alexandria database"}, "values": {"net_doping_per_cm3": [1e+18, 1e+19, 1e+20, 1e+21], "seebeck_coefficient_microvolt_per_K": {"300 K": [-131, -42, null, null], "600 K": [-216, -83, null, null], "900 K": [-233, -122, null, null]}, "seebeck_coefficient_with_scattering_by_density_of_states_microvolt_per_K": {"300 K": [-78, -9, null, null], "600 K": [-147, -25, null, null], "900 K": [-180, -48, null, null]}, "seebeck_coefficient_by_axis_microvolt_per_K": {"best conducting": {"300 K": [-131, -42, null, null], "600 K": [-217, -84, null, null], "900 K": [-238, -123, null, null]}, "second": {"300 K": [-131, -41, null, null], "600 K": [-215, -83, null, null], "900 K": [-231, -122, null, null]}, "third": {"300 K": [-131, -41, null, null], "600 K": [-215, -82, null, null], "900 K": [-231, -121, null, null]}}, "conductivity_over_relaxation_time_1e18_per_ohm_m_s": {"300 K": [0.47, 3.2, null, null], "600 K": [0.41, 3.0, null, null], "900 K": [0.46, 2.8, null, null]}, "conductivity_over_relaxation_time_by_axis_1e18_per_ohm_m_s": {"best conducting": {"300 K": [0.5, 3.4, null, null], "600 K": [0.44, 3.3, null, null], "900 K": [0.49, 3.0, null, null]}, "second": {"300 K": [0.46, 3.1, null, null], "600 K": [0.4, 2.9, null, null], "900 K": [0.45, 2.7, null, null]}, "third": {"300 K": [0.44, 3.0, null, null], "600 K": [0.39, 2.8, null, null], "900 K": [0.43, 2.6, null, null]}}, "undoped_seebeck_coefficient_microvolt_per_K": {"300 K": -637, "600 K": -320, "900 K": -214}, "undoped_seebeck_coefficient_with_scattering_by_density_of_states_microvolt_per_K": {"300 K": -746, "600 K": -360, "900 K": -235}, "undoped_seebeck_coefficient_by_axis_microvolt_per_K": {"best conducting": {"300 K": -687, "600 K": -338, "900 K": -226}, "second": {"300 K": -606, "600 K": -310, "900 K": -208}, "third": {"300 K": -614, "600 K": -311, "900 K": -208}}, "undoped_conductivity_over_relaxation_time_1e18_per_ohm_m_s": {"300 K": 0.00014, "600 K": 0.033, "900 K": 0.25}, "undoped_conductivity_over_relaxation_time_by_axis_1e18_per_ohm_m_s": {"best conducting": {"300 K": 0.00015, "600 K": 0.035, "900 K": 0.26}, "second": {"300 K": 0.00014, "600 K": 0.033, "900 K": 0.24}, "third": {"300 K": 0.00014, "600 K": 0.032, "900 K": 0.23}}, "undoped_carriers_of_each_sign_per_cm3": {"300 K": 250000000000000.0, "600 K": 7e+16, "900 K": 6.2e+17}, "fermi_level_above_the_conduction_band_bottom_eV": {"300 K": [0.06, 0.25, null, null], "600 K": [0.02, 0.24, null, null], "900 K": [-0.02, 0.21, null, null]}, "conductivity_mass_in_electron_masses": {"300 K": [0.06, 0.089, null, null], "600 K": [0.069, 0.094, null, null], "900 K": [0.081, 0.1, null, null]}, "seebeck_mass_in_electron_masses": {"300 K": [0.051, 0.065, null, null], "600 K": [0.055, 0.068, null, null], "900 K": [0.061, 0.071, null, null]}, "highest_power_factor_over_relaxation_time_1e10_W_per_m_K2_s": {"300 K": 0.8, "600 K": 2.3, "900 K": 4.2}, "doping_at_that_power_factor_per_cm3": {"300 K": 1e+18, "600 K": 4e+18, "900 K": 1e+19}, "seebeck_coefficient_at_that_power_factor_microvolt_per_K": {"300 K": -131, "600 K": -130, "900 K": -124}, "gap_of_these_bands_eV": 0.45}, "ground_state": {"method": "r²SCAN+rVV10", "program": "dft", "energy_above_hull_meV_per_atom": 9, "magnetic_order": "none"}, "notes_on_the_results": {"notes": ["The bands are r²SCAN's, corrected by a fit to HSE06's own levels at 37 k-points. Near the edges the fit misses a point that is left out of it by about 3 meV, on average.", "The bands have a gap of 0.45 eV, against a gap of 0.11 eV in r²SCAN with spin–orbit coupling. HSE06 was made self-consistent on a thin k-mesh, which can widen a narrow gap by about 0.05 eV.", "Within 0.3 eV of their bottom, the conduction bands have minima at Γ (one valley).", "The undoped crystal's own electrons and holes change the coefficient by 10 μV/K or more up to 10¹⁸ per cm³ at 900 K, and the second set's often at heavier doping and lower temperature too. Those values hang on the gap, and on giving electrons and holes the same relaxation time.", "The undoped values hang on the gap, and the coefficient above all on the assumption that electrons and holes have the same relaxation time. At 300 and 600 K they hold only for a perfect crystal, since a real one's defects can outnumber so few carriers.", "A null Seebeck coefficient at one doping is where the Fermi level would lie over 0.5 eV beyond the gap, which wasn't calculated.", "The remaining notes are on the crystal's structure and ground state.", "Another structure of this formula, one from the Materials Project in space group R3m, lies 5 meV per atom below the crystal.", "In r²SCAN+rVV10, a gap as narrow as this crystal's is often half the real one, or less."]}, "run_times": {"this_property": ["r²SCAN single point, 2 runs (8 atoms): 11 s (45 k-points) and 24 s (135 k-points) on 4 vCPUs (AMD EPYC).", "r²SCAN single point with band energies (8 atoms, 80 k-points, bands at 141 k-points): 17 s on 16 vCPUs (AMD EPYC).", "r²SCAN single point with band energies (8 atoms, 80 k-points, bands at 5 k-points): 17 s on 4 vCPUs (AMD EPYC).", "r²SCAN+SOC single point with band energies, 7 runs (8 atoms, 64 k-points): from 15 s (bands at 5 k-points) to 46 s (bands at 80 k-points) on 16 vCPUs (AMD EPYC), summing to 2.8 min.", "Gaussian-process model of a hybrid's correction to the bands, 3 runs: 1 to 2 s each on 4 vCPUs (Intel Xeon), summing to 4 s.", "HSE06+SOC single point with band energies, 2 runs (8 atoms, 16 k-points, light settings): 2.6 min (bands at 12 k-points) and 3.5 min (bands at 18 k-points) on 16 vCPUs (AMD EPYC).", "BoltzTraP2, band interpolation and Boltzmann transport (8 atoms, 12 bands, 147 irreducible k-points): 8 s on 4 vCPUs (Intel Xeon).", "BoltzTraP2, band interpolation and search for valleys (8 atoms, 12 bands, 147 irreducible k-points): 7 s on 4 vCPUs (Intel Xeon).", "Together these used 2.5 vCPU-hours."]}}